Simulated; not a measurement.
{"formula": "La3Mg", "space_group": "Pm-3m", "property": "optical response and colour of a metal", "method": {"name": "r²SCAN", "program": "dft", "known_error": "In our tests on 21 metals, its reflectance near 633 nm missed the measured one by 4 percentage points in the median, but by 19 to 28 in copper, TiN and AuAl₂, and in an earlier test by 38 in VN."}, "notes": ["The spectrum is that of independent particles, without local fields or spin–orbit coupling. The free electrons' damping isn't calculated, but taken as 0.1 eV. The transitions between bands are smeared by 0.1 eV, and their lifetimes, which would smooth peaks and dips, are left out.", "A reflectance is a flat surface's at normal incidence, and the colour is that of its mirror reflection in daylight. They and ε are means over polarisations. The film is free-standing and has that mean ε, and the sunlight is AM1.5G. The sphere is far smaller than the wavelength, and a value for a range is a mean over photon energy.", "The lowest plasmon is taken as the first energy at which ε₁ rises through zero with an ε₂ under 2, or under 5 if that zero is sharp. The strongest peak of energy loss can lie far higher. Over 8 eV ε₁ often grazes zero, so the plasmon can be many eV wide, and another zero could have counted. Its energy hasn't been tested against measurement."], "caution": "Some of these results are doubtful; see the notes after them.", "structure": {"cell": {"a": 5.131}, "sites": [["La", "3c", 0, 0.5, 0.5], ["Mg", "1a", 0, 0, 0]], "relaxed_in": "r²SCAN", "starting_structure": "a calculated one from the Materials Project"}, "values": {"unscreened_plasma_energy_of_free_electrons_eV": 4.08, "least_unscreened_plasma_energy_over_polarisations_eV": 4.0, "lowest_plasmon_eV": 9.59, "interband_onset_eV": null, "reflectance_percent": {"450 nm": 65, "550 nm": 74, "633 nm": 73, "650 nm": 73}, "permittivity_at_633_nm": {"ε1": -18, "ε2": 22}, "interband_ε2": {"0.5 eV": 52, "0.75 eV": 43, "1 eV": 45, "1.25 eV": 42, "1.5 eV": 35, "2 eV": 20, "3 eV": 7.4, "5 eV": 4.7}, "plasmonic_quality_−ε1/ε2_at_633_nm": 0.83, "colour_CIELAB": {"L*": 88, "a*": -1, "b*": 5, "C*": 6}, "sunlight_absorbed_by_an_opaque_piece_percent": 30, "daylight_through_a_10_nm_film_percent": 24, "absorption_of_a_small_sphere_in_water_um2_per_um3": {"400 to 700 nm": 18, "700 to 1350 nm": 3.6}, "mean_interband_ε2_from_800_to_2500_nm": 42}, "ground_state": {"method": "r²SCAN", "program": "dft", "energy_above_hull_meV_per_atom": 38, "magnetic_order": "antiferromagnetic", "kind_of_order_is_decided_in_this_method": false}, "notes_on_the_results": {"notes": ["The free electrons' plasma energy is 4.08 eV (4.1 along a, 4.1 along b and 4.0 along c). With the transitions between bands, the lowest plasmon lies at 9.59 eV, where the mean ε₁ rises through zero and ε₂, with the free electrons' part, is 0.38.", "Up to 8 eV, the mean ε₂ of the transitions between bands has local peaks of 6.2 at 4.6 eV and 3.4 at 7.0 eV. It is already over 1 at 0.3 eV, the lowest energy that is looked at, so no onset is given. A clear window, in which it stays under 1 just above the plasmon, is looked for only where the plasmon lies under 5 eV.", "Between 0.5 and 5 eV, a small sphere of it in water absorbs with its most prominent peak at 4.12 eV, where its cross-section for each volume is 101 μm² per μm³ and ε is −3.4 + 4.3i. The sphere's plasmon needs ε₁ near −3.5 and a small ε₂.", "These are the figures of the magnetic order that is given, and can change much with that order. The plasma energy and colour can be far off if the moments are false. Its magnetic order, with its orbitals, has less symmetry than the structure, and so adds to any difference between polarisations. Domains, or warmth, would average that part out. r²SCAN misplaces the f levels of La, so the transitions from or to them are unreliable.", "The remaining notes are on the crystal's structure and ground state.", "Another structure of this formula, one built by analogy with a form of Tb₃Mg, in space group P4/mmm, lies 33 meV per atom below the crystal.", "The magnetic order is undecided, since the lowest states are too close to rank with confidence. DFT often gives a metal weak moments that the real one lacks, so this one's may not be real."]}, "run_times": {"this_property": ["r²SCAN single point with independent-particle optics (8 atoms, 1,024 k-points, 191 bands, k·p interpolation between the k-points, spin-polarised): 2.6 min on 16 vCPUs (Intel Xeon)."]}}